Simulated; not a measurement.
{"formula": "Cd2(CN2)F2", "space_group": "C2/m", "property": "relaxed structure and formation energy", "method": {"name": "r²SCAN", "program": "dft", "known_error": "On compounds other than oxides and halides in our tests, it missed measured formation enthalpies by 0.06 eV per atom and volumes by 1.6% on average. Its competing phases and elements may have used any of our builds. Put on one zero, their energies agreed within 0.13 meV per atom in nine of ten, but about one magnetic run in fifty ended in another state."}, "notes": ["A learned potential took the relaxation's first steps, and DFT finished it. No distortion of lower symmetry was looked for, except any that an order of spins or orbitals brings, so the crystal may be unstable against one.", "The hull is built from a list of measured and predicted phases of these elements, in the same method. Most of those were relaxed by a learned potential and then loosely by DFT, which in a few left the potential's cell as it was.", "The formation energy is relative to hcp Cd, graphite, N₂ molecules and F₂ molecules.", "Our list of phases has no other structure of this formula, so none was compared.", "The gap in r²SCAN is typically 20 to 30% too narrow, by our tests."], "values": {"formation_energy_eV_per_atom": -1.045, "energy_above_hull_meV_per_atom": 36, "cohesive_energy_eV_per_atom": 4.06, "band_gap_eV": 2.53, "gap_is_direct": false, "least_direct_gap_eV": 2.83, "density_g_per_cm3": 4.95, "volume_Å3_per_atom": 14.5, "magnetic_order": "none", "dimensions_of_bonding": 3, "is_polar": false, "nearest_neighbours_Å": {"C–N": 1.23, "Cd–F": 2.22}, "neighbours": {"Cd": "3 F (1 at 2.22 and 2 at 2.32 Å) and 3 N (2 at 2.31 and 1 at 2.40 Å) [CdF₃N₃ octahedron, angles 77 to 111°]", "C": "2 N at 1.23 Å (180° apart)", "N": "1 C at 1.23 Å and 3 Cd (2 at 2.31 and 1 at 2.40 Å)", "F": "3 Cd (1 at 2.22 and 2 at 2.32 Å)"}, "shortest_distances_of_other_pairs_Å": {"Cd–Cd": 3.48}, "lowest_mixture_of_other_formulas": [{"formula": "CdCN2", "space_group": "R-3m", "share_of_atoms": 0.571, "formation_energy_eV_per_atom": -0.021, "structure_is_from": "the Materials Project"}, {"formula": "CdF2", "space_group": "Fm-3m", "share_of_atoms": 0.429, "formation_energy_eV_per_atom": -2.495, "structure_is_from": "the Materials Project"}], "energy_above_that_mixture_meV_per_atom": 36}, "structure": {"cell": {"a": 9.659, "b": 3.542, "c": 5.94, "beta": 87.67}, "sites": [["Cd", "4i", 0.2824, 0, 0.7515], ["C", "2a", 0, 0, 0], ["N", "4i", 0.1187, 0, 0.0654], ["F", "4i", 0.3432, 0, 0.3874]], "relaxed_in": "r²SCAN", "before_relaxation": {"source": "a calculated one from the Alexandria database", "space_group": "C2/m", "cell": {"a": 9.855, "b": 3.6, "c": 6.05, "beta": 90}, "sites": [["Cd", "4i", 0.279, 0, 0.7546], ["C", "2a", 0, 0, 0], ["N", "4i", 0.12, 0, 0.0589], ["F", "4i", 0.3428, 0, 0.3961]]}}, "notes_on_the_results": {"notes": ["Through its 3 N and 3 F, Cd shares edges with 6 Cd. That count leaves out C.", "No moments survive from a start with parallel spins.", "The band gap is indirect, from the zone-boundary point k = (1, 0, 0.5) to Γ. The least direct gap lies at Γ. Here k is in the reciprocal axes of the conventional cell."]}, "run_times": {"relaxation_and_ground_state": ["The learned potential PET-MAD, first guess at the structure, which DFT may not use (7 atoms): 15 s on 4 vCPUs (AMD EPYC).", "r²SCAN single point, 2 runs (7 atoms): 17 s (96 k-points, spin-polarised) and 31 s (384 k-points) on 4 vCPUs (Intel Xeon).", "r²SCAN relaxation (7 atoms, 96 k-points, 6 steps): 18 s on 4 vCPUs (Intel Xeon).", "r²SCAN single point with band energies, 2 runs (7 atoms, 96 k-points): 17 s (bands at 168 k-points) and 19 s (bands at 20 k-points) on 4 vCPUs (Intel Xeon).", "Together these used 7.8 vCPU-minutes."]}}